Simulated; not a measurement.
{"formula": "Sr3Ga3TaSi2O14", "space_group": "P321", "property": "surface energy and band edges", "of": {"face": "(0 1 -1 1)", "terminations": ["GaO2, with O at 0.20 Å beneath it as cut", "O, with Sr at 0.10 Å beneath it as cut"]}, "method": {"name": "r²SCAN on a slab", "program": "dft"}, "notes": ["The cut parts a slightly buckled plane of atoms, and a face that ends in the whole plane can have very different values.", "The cut breaks 10.9 Sr–O (2.55 to 2.92 Å), 4.1 Ga–O (1.83 Å) and 1.4 Si–O (1.65 Å) bonds per nm², for the two new faces together.", "The slab's two sides differ, so its energy and stress are their means, and any pair of numbers is in the order of the terminations.", "The slab is bare and stoichiometric. A learned potential (PET-OMat) chose its cut.", "The values leave out spin–orbit coupling.", "The remaining notes are on the crystal's structure and ground state.", "In a wide-gap oxide of Ti, V, Nb, Ta, Mo or W, the gap in r²SCAN is typically 0 to 15% below the measured edge of absorption, by our tests."], "caution": "Some of these results are doubtful; see the notes after them.", "structure": {"cell": {"a": 8.306, "c": 5.079}, "sites": [["Sr", "3e", 0.4282, 0, 0], ["Ga", "3f", 0.7457, 0, 0.5], ["Ta", "1a", 0, 0, 0], ["Si", "2d", "1/3", "2/3", 0.5357], ["O", "2d", "1/3", "2/3", 0.2214], ["O", "6g", 0.0949, 0.2218, 0.2311], ["O", "6g", 0.167, 0.6927, 0.6692]], "relaxed_in": "r²SCAN", "starting_structure": "a measured one from the Crystallography Open Database", "slab": {"atoms": 115, "thickness_A": 20.7, "surface_cell": {"a": 8.31, "b": 9.74, "gamma": 115.2}}}, "values": {"mean_surface_energy_J_per_m2": null, "ionisation_energy_eV": null, "electron_affinity_eV": null}, "ground_state": {"method": "r²SCAN", "program": "dft", "energy_above_hull_meV_per_atom": 0, "magnetic_order": "none"}, "notes_on_the_results": {"notes": ["As cut, the slab has an electric field inside, from a polar cut or from charge that passes between its sides, and it wasn't relaxed. Another termination of this face needn't have one. Such a field tilts a slab's levels, and makes its energy depend on its thickness. So its figures are unreliable, and none is given as a value."], "on_the_method": {"known_error": "None applies, since it gives no value."}}, "run_times": {"this_property": ["The learned potential PET-OMat, first guess at the structure, which DFT may not use (23 atoms): 11 s on 4 vCPUs (AMD EPYC).", "The learned potential PET-OMat, screening and relaxations of candidate slabs, 4 runs (at most 128 atoms): from 1.7 min (1 face) to 14 min (12 faces) on 16 vCPUs, summing to 20 min.", "r²SCAN relaxation in a fixed cell (46 atoms, 8 k-points, cell with vacuum, 7 steps): 24 s on 16 vCPUs (AMD EPYC).", "r²SCAN single point, 3 runs: from 34 s (23 atoms, 48 k-points) to 3.9 min (23 atoms, 704 k-points) on 4 vCPUs (Intel Xeon 6975P-C), summing to 5.7 min.", "r²SCAN relaxation in a fixed cell, 7 runs (cell with vacuum): from 26 s (69 atoms, 4 k-points, 7 steps) to 10 min (115 atoms, 20 k-points, 6 steps) on 16 vCPUs, summing to 21 min.", "r²SCAN single point, 19 runs: from 22 s (69 atoms, 9 k-points, cell with vacuum) to 12 min (115 atoms, 42 k-points, cell with vacuum) on 16 vCPUs, summing to 86 min.", "r²SCAN single point, 4 runs: from 10 s (23 atoms, 48 k-points) to 48 s (23 atoms, 54 k-points) on 4 vCPUs, summing to 1.7 min.", "r²SCAN single point with band energies, 2 runs (cell with vacuum): 68 s (69 atoms, 12 k-points, bands at 22 k-points) and 13 min (115 atoms, 42 k-points, bands at 17 k-points) on 16 vCPUs (Intel Xeon).", "r²SCAN single point with band energies (23 atoms, 36 k-points, bands at 1 k-point): 25 s on 4 vCPUs (Intel Xeon).", "HSE06 single point with band energies (23 atoms, 36 k-points, bands at 4 k-points): 82 s on 16 vCPUs (Intel Xeon).", "HSE06 single point, 3 runs (cell with vacuum): from 2.0 min (46 atoms, 6 k-points) to 8.3 min (69 atoms, 8 k-points) on 16 vCPUs (Intel Xeon), summing to 17 min.", "Together these used 43 vCPU-hours.", "These runs were for 6 cuts of its faces together."]}}